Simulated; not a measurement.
{"formula": "Ti2.5V1.5O7", "space_group": "P1", "property": "random alloy", "of": {"alloy": "(Ti1-xVx)4O7", "x": 0.375}, "method": {"name": "r²SCAN+U (U = 1.4 eV on Ti and 1 eV on V) on a special quasirandom cell of 44 atoms, at 0 K and without the entropy of mixing; the gap is HSE06's without spin–orbit coupling, from that cell's highest filled level to its lowest empty one", "program": "The DFT code, and icet 4.0 for the arrangement", "known_error": "In our tests on seven magnetic oxides of Ti or V, HSE06's gap was 0.9 to 2.2 eV wider than the measured one."}, "notes": ["The gap is that of one small arrangement, whose outermost levels may lie on a few atoms, so it can differ in a larger cell.", "HSE06 can hold up the moments of an open d shell, and open a false gap in a compound that is really a metal, or make a real gap far too wide.", "r²SCAN+U can choose the wrong magnetic order for an end member, or give one to a crystal that really has none.", "In so small a cell the nearest of the shared sites are filled in an ordered way, and not at random.", "V could take 8 kinds of site, and which it prefers wasn't sought.", "The formation energy is relative to Ti's fitted energy, V's fitted energy and O₂'s fitted energy.", "The TiO₂ on the hull lies 8 meV per atom below its usual form, which is in space group P4_2/mnm (COD 9001681)."], "caution": "Some of these results are doubtful; see the notes after them.", "structure": {"cell": {"a": 5.61, "b": 6.899, "c": 7.091, "alpha": 64.2, "beta": 71.68, "gamma": 75.65}, "sites": [[{"Ti": 0.625, "V": 0.375}, "1a", 0, 0, 0], [{"Ti": 0.625, "V": 0.375}, "1a", 0.0032, 1.0057, 0.5026], [{"Ti": 0.625, "V": 0.375}, "1a", 0.0904, 0.5418, 0.337], [{"Ti": 0.625, "V": 0.375}, "1a", 0.0935, 0.5281, 0.8417], [{"Ti": 0.625, "V": 0.375}, "1a", 0.4643, 0.7289, 0.3542], [{"Ti": 0.625, "V": 0.375}, "1a", 0.4747, 0.7366, 0.8502], [{"Ti": 0.625, "V": 0.375}, "1a", 0.5667, 0.2653, 0.6794], [{"Ti": 0.625, "V": 0.375}, "1a", 0.5548, 0.2579, 0.1912], ["O", "1a", 0.0692, 0.6875, 0.0261], ["O", "1a", 0.1043, 0.8591, 0.2938], ["O", "1a", 0.1974, 0.2492, 0.3338], ["O", "1a", 0.247, 0.4646, 0.5833], ["O", "1a", 0.3077, 0.8062, 0.6164], ["O", "1a", 0.3652, 0.0106, 0.8591], ["O", "1a", 0.4416, 0.415, 0.899], ["O", "1a", 0.486, 0.5813, 0.1549], ["O", "1a", 0.6392, 0.9764, 0.1751], ["O", "1a", 0.6793, 0.1618, 0.4393], ["O", "1a", 0.7408, 0.5299, 0.466], ["O", "1a", 0.8157, 0.7312, 0.7286], ["O", "1a", 0.888, 0.0972, 0.7473], ["O", "1a", 0.9225, 0.2936, 0.0076]], "relaxed_in": "r²SCAN+U", "starting_structure": "one between the relaxed Ti4O7 and V4O7, both begun in the structure of Ti4O7, which is a measured one from the Crystallography Open Database"}, "values": {"band_gap_eV": 0.79, "mixing_energy_meV_per_atom": -48.6, "interaction_parameter_eV_per_shared_site": -0.57, "formation_energy_eV_per_atom": -3.012, "net_spin_moment_μB_per_atom": 0.32, "mean_sizes_of_spin_moments_in_atomic_spheres_μB": {"Ti": 0.12, "V": 1.59}, "density_g_per_cm3": 4.4, "volume_Å3_per_atom": 10.57, "volume_above_vegards_law_percent": 0.4}, "ground_state": {"method": "r²SCAN+U", "program": "dft", "energy_above_hull_meV_per_atom": 21}, "notes_on_the_results": {"notes": ["Those differ slightly, which adds to the error of any difference between the runs, and can by itself fail a check.", "Among measured and predicted phases the hull is of TiO2 (I4_1/amd), V2O3 (C2/c) and TiVO3 (R-3), and lies 70 meV per atom below the end members in this structure, from which the mixing energy is taken.", "The cell's spins were started in the ferromagnetic order that was found for V4O7, with its ions' orbitals filled as in the end members. Another cell, which was started in Ti4O7's order, gave a mixing energy of −48.6 meV per atom, at x = 0.375. No other start was tried, so a lower state may exist, and a real alloy's spins may be disordered. The mixing energy is taken from each end member's own lowest state, which for Ti4O7 is antiferromagnetic.", "A U can give moments to a compound with one d electron that really has none, as it does the metal SrVO₃, and VO₂, whose ions really pair. An end member here has similarly small moments, so the alloy's values may share that doubt.", "The structure is the supercell's average, in Ti4O7's symmetry, and the atoms lie up to 0.11 Å from its sites. A learned potential took the relaxation's first steps, and DFT finished it."]}, "run_times": {"this_property": ["The learned potential PET-MAD, first guess at the structure, which DFT may not use (22 atoms): 12 s on 4 vCPUs (AMD EPYC).", "r²SCAN+U single point, 54 runs: from 8 s (22 atoms, 36 k-points, spin-polarised) to 2.7 min (88 atoms, 25 k-points, spin-polarised, light settings) on 16 vCPUs, summing to 48 min.", "r²SCAN+U search for the lowest filling of the orbitals, 2 runs (22 atoms, 12 k-points, spin-polarised, light settings): 52 s to 2.9 min each on 4 vCPUs (AMD EPYC).", "r²SCAN+U search for the lowest filling of the orbitals, 3 runs (44 atoms, 8 k-points, spin-polarised, light settings): 28 s to 2.4 min each on 16 vCPUs, summing to 3.4 min.", "r²SCAN+U relaxation, 7 runs: from 30 s (22 atoms, 80 k-points, spin-polarised, 2 steps) to 2.7 min (22 atoms, 175 k-points, spin-polarised, 12 steps) on 16 vCPUs, summing to 11 min.", "r²SCAN+U single point with band energies, 2 runs (44 atoms, 96 k-points, spin-polarised): 2.9 min (bands at 61 k-points) and 4.7 min (bands at 189 k-points) on 16 vCPUs (AMD EPYC).", "The learned potential PET-OMat, first guess at the structure, which DFT may not use (44 atoms): 14 s on 4 vCPUs (Intel Xeon).", "r²SCAN+U single point, 60 runs: from 11 s (44 atoms, 12 k-points, spin-polarised, light settings) to 5.2 min (44 atoms, 96 k-points, spin-polarised) on 16 vCPUs, summing to 86 min.", "r²SCAN+U relaxation, 15 runs (spin-polarised): from 2.9 min (44 atoms, 45 k-points, 8 steps) to 16 min (88 atoms, 24 k-points, 10 steps) on 16 vCPUs (Intel Xeon), summing to 1.7 h.", "r²SCAN+U single point with band energies, 4 runs (spin-polarised): from 83 s (22 atoms, 175 k-points, bands at 53 k-points) to 9.3 min (44 atoms, 96 k-points, bands at 190 k-points) on 16 vCPUs (Intel Xeon), summing to 16 min.", "The learned potential PET-OMat, relaxations of the shaken end members, with the choice of their supercell (44 atoms): 49 s on 4 vCPUs (AMD EPYC).", "icet and the learned potential PET-OMat, search for a special quasirandom structure, and its relaxation to start DFT from (44 atoms): 69 s on 4 vCPUs (AMD EPYC).", "r²SCAN+U single point (44 atoms, 96 k-points, spin-polarised): 12 min on 16 vCPUs (Intel Xeon).", "HSE06 single point with band energies, 2 runs (44 atoms, 18 k-points, bands at 1 k-point, spin-polarised): 2.0 to 2.5 min each on 32 vCPUs.", "PBEsol+U single point, 2 runs (44 atoms, 8 k-points, spin-polarised): 51 to 97 s each on 4 vCPUs.", "PBEsol+U search for the lowest filling of the orbitals (44 atoms, 8 k-points, spin-polarised, light settings): 5.4 min on 16 vCPUs (Intel Xeon).", "Together these used 81 vCPU-hours.", "Its runs, timed or not, include those on its pure end members."]}}